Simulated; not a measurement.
{"material": "amorphous In₃₅Sn₃₄Zn₃₁ oxide", "family": "amorphous oxide semiconductors", "design": {"base": "In", "second": "Sn", "second_percent": 34, "third": "Zn", "third_percent": 31, "fourth": null, "fourth_percent": 0}, "nominal_atomic_percent": {"In": 13.92, "O": 60.24, "Sn": 13.52, "Zn": 12.33}, "method": "The learned potential PET-MAD-S 1.6 cooled 6 melts of about 100 atoms (starting temperature 3300 to 4100 K) at 74 to 250 K/ps, with its pressure corrected to DFT's, to 45% of their starting temperature, and then to 300 K in a few ps. r²SCAN+rVV10 then relaxed each glass's atoms and volume at 0 K. Springs kept the hot anions from pairing. So fast a quench leaves more disorder than a real glass has, and the composition may really crystallise or unmix. VASP then calculated the cells in r²SCAN+rVV10 at one k-point, without spin. A cell counts as relaxed if no force is over 0.15 eV/Å. A learned potential proposes how the ions follow a strain or a field, and directions in which it slides are pinned. That can leave one cell's modulus a fifth too high. The moduli are Voigt's averages, an upper bound. Neighbours are counted within 1.32 times the cation's usual distance to its three nearest anions, and their means are over the cations. The mean bond length averages each kind of bond's median. The formation energy is from the elements' crystals and molecules, whose runs had their own cutoff and k-meshes, with no correction. The electrons' responses are plain r²SCAN's. ε∞ is from our DFT code, by perturbation theory on a 3×3×3 mesh, with the cells as VASP had relaxed them. The ions' part of κ is VASP's, with Born charges from a finite field at one k-point. The spectrum is VASP's, of independent electrons on a 3×3×3 mesh, with the empty bands raised by HSE06's shift. Tauc's line is fitted where α is 30,000 to 200,000 per cm, and no gap is given where it ends well below the cells' lowest transitions. The index is at 633 nm, from our DFT code's ε∞, with that spectrum's dispersion.", "check_against_measurements": {"summary": "Against measurements on dense films and bulk glasses of oxides and oxynitrides, this method's mean error, and its root-mean-square error in a change, were: density 1% low and 5% (45 cases); Young's modulus 18% low and 21% (29 cases); index 1% high and 3% (34 cases); dielectric constant κ 3% low and 37% (76 cases); Tauc gap 13% low and 23% (31 cases, and 1 with no value). Over amorphous materials of all sorts, they were 1% high and 2% for 50 bond lengths, and 1% high and 13% for 53 coordination numbers. No formation energy or thermal conductivity was compared. Those cases had ε∞ from VASP's finite field at one k-point, so the index and κ with our DFT code's ε∞ haven't been compared with measurements.", "properties": {"density": {"bar": "met", "least_change_taken_as_resolved": "12%"}, "Young's modulus": {"bar": "missed, with an error in a change of 21% (23% among films), against a bar of 11% and 64% for predicting no change", "least_change_taken_as_resolved": "26%"}, "refractive index": {"bar": "missed, with an error in a change of 4.1% among films, against a bar of 3.5% and 19% for predicting no change", "least_change_taken_as_resolved": "7%"}, "dielectric constant κ": {"bar": "missed, with an error in a change of 37% (45% among films), against a bar of 15% and 90% for predicting no change", "least_change_taken_as_resolved": "57%"}, "mean bond length": {"bar": "missed, with an error in a change of 2.7% among films, against a bar of 2% and 22% for predicting no change", "least_change_taken_as_resolved": "4%"}, "mean coordination number": {"bar": "missed, with an error in a change of 13% (15% among films), against a bar of 10% and 69% for predicting no change", "least_change_taken_as_resolved": "17%"}}}, "density_g_per_cm3": {"mean": 6.473, "standard_error": 0.058, "cells": 6}, "youngs_modulus_gpa": {"mean": 110.707, "standard_error": 3.6, "cells": 6}, "refractive_index": {"mean": 2.16, "standard_error": 0.013, "cells": 4}, "static_dielectric_constant": {"mean": 15.443, "standard_error": 0.947, "cells": 4}, "mean_coordination": {"mean": 5.326, "standard_error": 0.049, "cells": 6}, "mean_bond_length_angstrom": {"mean": 2.084, "standard_error": 0.003, "cells": 6}, "formation_energy_ev_per_atom": {"mean": -1.717, "standard_error": 0.006, "cells": 6}, "reuss_lower_bound_on_youngs_modulus_gpa": 104.835, "neighbours": {"In": {"O": {"number": 5.571, "median_distance_angstrom": 2.158}}, "O": {"In": {"number": 1.293, "median_distance_angstrom": 2.158}, "Sn": {"number": 1.29, "median_distance_angstrom": 2.064}, "Zn": {"number": 0.934, "median_distance_angstrom": 2.009}}, "Sn": {"O": {"number": 5.765, "median_distance_angstrom": 2.064}}, "Zn": {"O": {"number": 4.568, "median_distance_angstrom": 2.009}}}, "notes_on_the_results": {"remarks": ["1 of the 6 melts showed Bragg peaks at first, and ended amorphous only when cooled again, faster.", "HSE06's highest filled and lowest empty levels at Γ, which may be a defect's, lie 2.10, 2.23, 2.19, 1.91 eV apart in the cells. It puts the six levels on each side of the gap 1.15 eV further apart, on average, than r²SCAN does.", "No Tauc gap is given, since the fitted line ends below the cells' lowest transitions.", "The cells' own indices are 2.159, 2.157, 2.193, 2.131, and those cells' mean density is 6.431 g/cm³."]}, "run_times": ["r²SCAN response to a field in our DFT code, 4 runs (98 to 103 atoms): 31 to 34 s each on one H100."]}